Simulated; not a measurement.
{"formula": "NaBrO3", "space_group": "P2_13", "property": "the elastic constants, and the bulk, shear and Young's moduli", "method": {"name": "small strains, starting from the crystal as relaxed in RPBE", "program": "our DFT code", "run_in": "RPBE", "as_run": ["Our DFT code strained the relaxed crystal, in RPBE."], "in_general": "The cell is strained slightly along each independent direction, its atoms are relaxed, and the elastic constants are read from the stresses, in the ground state's own method and magnetic order. The moduli are Hill's means for a dense polycrystal at 0 K. They say how a perfect crystal gives at first, and nothing of when it yields or breaks. Our DFT code, VASP or ABINIT gives the forces and stresses, and our own scripts fit the constants to them. Outside our DFT code they also relax the atoms, and they correct VASP's stress for its cutoff."}, "notes": ["Our DFT code strained the relaxed crystal, in RPBE."], "structure": {"cell": {"a": 7.059}, "sites": [["Na", "4a", 0.0749, 0.0749, 0.0749], ["Br", "4a", 0.4126, 0.4126, 0.4126], ["O", "12b", 0.0055, 0.2046, 0.4003]], "relaxed_in": "RPBE", "starting_structure": "a measured one from the Crystallography Open Database"}, "values": {"bulk_modulus_in_GPa": 17, "shear_modulus_in_GPa": 11, "Young's_modulus_in_GPa": 27}, "notes_on_the_results": {"notes": ["Elastic constants in GPa (atoms relaxed under strains of about 1%): C₁₁ = 30.8, C₁₂ = 10.4, C₄₄ = 11.2.", "A polycrystal, by Hill's mean: bulk modulus 17.2 GPa, shear modulus 10.8 GPa, Young's modulus 26.8 GPa, Poisson's ratio 0.24."]}, "run_times": {"this_calculation": ["Our DFT code, RPBE relaxation in a fixed cell for the elastic constants, 2 runs (20 atoms, 54 k-points, 8 steps): 22 to 43 s each on 16 vCPUs (AMD EPYC).", "Our DFT code, RPBE relaxation in a fixed cell for the elastic constants (20 atoms, 54 k-points, 2 steps): 8 s on 4 vCPUs (AMD EPYC).", "Together these used 18 vCPU-minutes."]}}